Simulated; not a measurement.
{"formula": "AgCu2VSe4", "space_group": "P-42m", "property": "Seebeck coefficient against doping and temperature", "of": {"carriers": "electrons"}, "method": {"name": "Boltzmann equation at a constant relaxation time, on HSE06's bands with spin–orbit coupling", "program": "The DFT code and BoltzTraP2 26.3.1", "known_error": "In our tests on 16 doped crystals with gaps under 1 eV in r²SCAN, it missed 66 measured coefficients by 20 μV/K in the median, and nine in ten by under 70. Our tests had bands that were fitted to HSE06's levels at fewer k-points."}, "notes": ["Each mass is that of one parabolic band with as many electrons and the same conductivity or Seebeck coefficient.", "The values without an axis are for grains of all orientations side by side.", "While one sign of carrier conducts, the coefficient depends on how the relaxation time changes with energy, and not on its length. The second set of values has scattering in proportion to the density of states, which in doped crystals missed measurements by more, nearly always falling short, and sometimes had the wrong sign.", "Doping only moves the Fermi level in the static crystal's bands, which is crude at 10²¹ per cm³. Phonon drag and polarons are left out, and whether the crystal can be so doped or so heated isn't calculated.", "The remaining notes are on the crystal's structure and ground state.", "r²SCAN puts Cu's and Ag's filled d levels too high, so such a compound's gap is typically 0.6 to 1.1 eV too narrow, and can close."], "caution": "Some of these results are doubtful; see the notes after them.", "structure": {"cell": {"a": 5.614, "c": 6.082}, "sites": [["Ag", "1a", 0, 0, 0], ["Cu", "2f", 0.5, 0, 0.5], ["V", "1c", 0, 0, 0.5], ["Se", "4n", 0.2466, 0.2466, 0.2834]], "relaxed_in": "r²SCAN", "starting_structure": "a calculated one, made by putting other elements into a structure from the Materials Project or the Crystallography Open Database and relaxing it with the learned potential PET-OMat"}, "values": {"net_doping_per_cm3": [1e+18, 1e+19, 1e+20, 1e+21], "seebeck_coefficient_microvolt_per_K": {"300 K": [-668, -470, -281, -124], "600 K": [-782, -584, -388, -202], "900 K": [-835, -642, -445, -252]}, "seebeck_coefficient_with_scattering_by_density_of_states_microvolt_per_K": {"300 K": [-571, -373, -183, -52], "600 K": [-689, -490, -295, -121], "900 K": [-734, -563, -366, -181]}, "seebeck_coefficient_by_axis_microvolt_per_K": {"a": {"300 K": [-668, -470, -280, -122], "600 K": [-780, -582, -385, -200], "900 K": [-836, -642, -444, -252]}, "c": {"300 K": [-668, -471, -284, -133], "600 K": [-789, -591, -394, -209], "900 K": [-833, -646, -448, -254]}}, "conductivity_over_relaxation_time_1e18_per_ohm_m_s": {"300 K": [0.0097, 0.097, 0.95, 8.3], "600 K": [0.0072, 0.072, 0.71, 6.5], "900 K": [0.0057, 0.057, 0.56, 5.3]}, "conductivity_over_relaxation_time_by_axis_1e18_per_ohm_m_s": {"a": {"300 K": [0.011, 0.11, 1.1, 9.7], "600 K": [0.0083, 0.083, 0.82, 7.4], "900 K": [0.0065, 0.065, 0.64, 6.1]}, "c": {"300 K": [0.0065, 0.064, 0.63, 5.7], "600 K": [0.005, 0.05, 0.5, 4.6], "900 K": [0.0041, 0.04, 0.4, 3.8]}}, "undoped_seebeck_coefficient_microvolt_per_K": {"900 K": 703}, "undoped_seebeck_coefficient_with_scattering_by_density_of_states_microvolt_per_K": {"900 K": 892}, "undoped_seebeck_coefficient_by_axis_microvolt_per_K": {"a": {"900 K": 600}, "c": {"900 K": 837}}, "undoped_conductivity_over_relaxation_time_1e18_per_ohm_m_s": {"900 K": 0.00079}, "undoped_conductivity_over_relaxation_time_by_axis_1e18_per_ohm_m_s": {"a": {"900 K": 0.00067}, "c": {"900 K": 0.001}}, "undoped_carriers_of_each_sign_per_cm3": {"900 K": 2.1e+16}, "fermi_level_above_the_conduction_band_bottom_eV": {"300 K": [-0.13, -0.07, -0.01, 0.08], "600 K": [-0.33, -0.22, -0.09, 0.04], "900 K": [-0.57, -0.39, -0.21, -0.02]}, "conductivity_mass_in_electron_masses": {"300 K": [2.9, 2.9, 3.0, 3.4], "600 K": [3.9, 3.9, 4.0, 4.3], "900 K": [5.0, 5.0, 5.0, 5.3]}, "seebeck_mass_in_electron_masses": {"300 K": [3.9, 3.9, 4.1, 4.7], "600 K": [4.7, 4.7, 4.7, 4.9], "900 K": [4.9, 4.9, 4.9, 5.0]}, "highest_power_factor_over_relaxation_time_1e10_W_per_m_K2_s": {"300 K": 13, "600 K": 27, "900 K": 34}, "doping_at_that_power_factor_per_cm3": {"300 K": 8e+20, "600 K": 1e+21, "900 K": 1e+21}, "seebeck_coefficient_at_that_power_factor_microvolt_per_K": {"300 K": -141, "600 K": -202, "900 K": -252}, "gap_of_these_bands_eV": 1.59}, "ground_state": {"method": "r²SCAN", "program": "dft", "energy_above_hull_meV_per_atom": 0, "magnetic_order": "none"}, "notes_on_the_results": {"notes": ["HSE06's levels were calculated at every k-point. A rough fit to them, from r²SCAN's bands, served only to choose the first of those k-points.", "The bands have a gap of 1.59 eV, against a gap of 0.84 eV in r²SCAN with spin–orbit coupling.", "Within 0.3 eV of their bottom, the conduction bands have minima at Z (one valley), at X (2 valleys, 0.05 eV higher), at Γ (one valley, 0.17 eV higher), at R (2 valleys, 0.19 eV higher) and further off at other points. Valleys with a barrier of under 15 meV between them count as one. Where two bands cross, the interpolation can make the crossing look like a valley.", "The sums count the calculated bands' states within 1.2 eV of the band edges, with BoltzTraP2's limit on the Fermi function's argument (fd._FD_XMAX) set to 60. For the second set, our script finds the mean squared velocity at each energy in bins of 0.005 meV, on up to eight randomly shifted k-meshes.", "BoltzTraP2 interpolated the bands from 142 k-points that symmetry leaves distinct, and misses further points near the edges by about 1 meV. As a check, the sums were repeated with those further points in the interpolation, with other random shifts. That changes the given tables of Seebeck coefficients and conductivities by 1% or less, with a coefficient's size taken as at least 86 μV/K and at most 500.", "At 900 K and light doping, the undoped crystal's own electrons and holes shrink the second set's values. Those values then hang on the gap.", "The undoped values hang on the gap, and the coefficient above all on the assumption that electrons and holes have the same relaxation time. At 900 K they hold only for a perfect crystal, since a real one's defects can outnumber so few carriers. At 300 and 600 K so few carriers cross the gap that they aren't given.", "The highest power factor is sought among the dopings of 10¹⁷ to 10²¹ per cm³ that give the coefficient the carriers' own sign, and leave the Fermi level within 0.5 eV of the gap. At 600 and 900 K it is still rising at one of those limits."]}, "run_times": {"this_property": ["r²SCAN+SOC single point with band energies, 7 runs (8 atoms, 5×5×5 k-mesh): from 6 s (bands at 6 k-points) to 59 s (bands at 64 k-points) on 16 vCPUs, summing to 3.1 min.", "Gaussian-process model of a hybrid's correction to the bands, 4 runs: 1 to 2 s each on 4 vCPUs (AMD EPYC), summing to 6 s.", "HSE06+SOC single point with band energies, 3 runs (8 atoms, 3×3×3 k-mesh, light settings): from 1.8 min (bands at 12 k-points) to 6.3 min (bands at 18 k-points) on 16 vCPUs (Intel Xeon), summing to 10 min.", "HSE06+SOC single point with band energies, 3 runs (8 atoms, 3×3×3 k-mesh, light settings): from 8.9 min (bands at 3 k-points) to 32 min (bands at 93 k-points) on 16 vCPUs (Intel Xeon), summing to 61 min.", "BoltzTraP2, band interpolation and Boltzmann transport, 2 runs (8 atoms, 16 bands): 44 s (142 irreducible k-points) and 46 s (182 irreducible k-points) on 4 vCPUs (Intel Xeon).", "BoltzTraP2, band interpolation and search for valleys (8 atoms, 16 bands, 142 irreducible k-points): 5 s on 4 vCPUs (Intel Xeon).", "Together these used 20 vCPU-hours."]}}